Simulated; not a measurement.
{"formula": "Cs2GeP4O13", "space_group": "P-1", "property": "band gap under pressure", "method": {"name": "r²SCAN, from cells of slightly less and more volume with the shape and atoms relaxed, at 0 K", "program": "dft", "known_error": "In our tests of r²SCAN on nine mostly stiff crystals without moments, the gap's dE/d ln V was on average 1.0 eV from the measured one and its dE/dP 7 meV per GPa, though a soft crystal's error per GPa can be many times that."}, "notes": ["The remaining notes are on the crystal's structure and ground state.", "The gap in r²SCAN is typically 20 to 30% too narrow, by our tests."], "values": {"gap_slope_with_pressure_meV_per_GPa": 120, "gap_slope_with_log_volume_eV": -3.5, "least_direct_gap_slope_with_log_volume_eV": -3.43, "hydrostatic_bulk_modulus_GPa": 29.2}, "structure": {"cell": {"a": 4.984, "b": 7.875, "c": 16.021, "alpha": 84.84, "beta": 84.57, "gamma": 80.96}, "sites": [["Cs", "2i", 0.1699, 0.2461, 0.4877], ["Cs", "2i", 0.2268, 0.2026, 0.9699], ["Ge", "2i", 0.0528, 0.431, 0.2415], ["P", "2i", 0.1644, 0.9136, 0.6955], ["P", "2i", 0.1854, 0.811, 0.2142], ["P", "2i", 0.3866, 0.7246, 0.847], ["P", "2i", 0.4884, 0.5823, 0.3349], ["O", "2i", 0.0118, 0.1037, 0.7111], ["O", "2i", 0.0524, 0.2051, 0.29], ["O", "2i", 0.0568, 0.6574, 0.1936], ["O", "2i", 0.2034, 0.4841, 0.6714], ["O", "2i", 0.2248, 0.5831, 0.8271], ["O", "2i", 0.2383, 0.9324, 0.1419], ["O", "2i", 0.2941, 0.8029, 0.9272], ["O", "2i", 0.3101, 0.9221, 0.6114], ["O", "2i", 0.3082, 0.3495, 0.1558], ["O", "2i", 0.3326, 0.4426, 0.3099], ["O", "2i", 0.3586, 0.8715, 0.7695], ["O", "2i", 0.3886, 0.6485, 0.4173], ["O", "2i", 0.4525, 0.7368, 0.2599]], "relaxed_in": "r²SCAN", "starting_structure": "a calculated one from the Materials Project"}, "ground_state": {"method": "r²SCAN", "program": "dft", "energy_above_hull_meV_per_atom": 0, "band_gap_eV": 5.35, "magnetic_order": "none"}, "notes_on_the_results": {"notes": ["With 2% less and more volume (steps of 0.02 in ln V), and the shape and atoms relaxed, the pressure changes by +0.62 and −0.54 GPa, which is a bulk modulus of 29.2 GPa. Each 1% of volume changes a by 0.16%, b by 0.36% and c by 0.47%, and the angles too.", "The r²SCAN gap changes by +70 meV when squeezed and by −70 meV when stretched, so dE/d ln V is −3.50 eV and dE/dP is 119.8 meV per GPa.", "The least direct gap changes by +66 meV when squeezed and by −71 meV when stretched, so its dE/d ln V is −3.43 eV and its dE/dP is 117.6 meV per GPa."]}, "run_times": {"this_property": ["r²SCAN relaxation in a fixed cell, 9 runs (40 atoms, 80 k-points): from 52 s (4 steps) to 2.4 min (8 steps) on 16 vCPUs, summing to 14 min.", "r²SCAN single point with band energies, 3 runs (40 atoms, 18 k-points): from 19 s (bands at 35 k-points) to 35 s (bands at 56 k-points) on 16 vCPUs, summing to 75 s.", "Together these used 4.1 vCPU-hours."]}}